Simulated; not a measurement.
{"material": "amorphous Si₇₀Na₃₀ oxide", "family": "silicate glasses and oxynitrides", "design": {"base": "Si", "second": "Na", "second_percent": 30, "third": null, "third_percent": 0, "fourth": null, "fourth_percent": 0, "nitrogen": 0}, "nominal_atomic_percent": {"Na": 11.76, "O": 60.78, "Si": 27.45}, "method": "One cell of this glass, which learned potentials quenched from the melt and DFT then relaxed. One cell's values scatter about the glass's. Springs kept the hot anions from pairing. So fast a quench leaves more disorder than a real glass has, and the composition may really crystallise or unmix. VASP then calculated the cells in r²SCAN+rVV10 at one k-point, without spin. A cell counts as relaxed if no force is over 0.15 eV/Å. A learned potential proposes how the ions follow a strain or a field, and directions in which it slides are pinned. That can leave one cell's modulus a fifth too high. The moduli are Voigt's averages, an upper bound. Neighbours are counted within 1.32 times the cation's usual distance to its three nearest anions, and their means are over the cations. The mean bond length averages each kind of bond's median. The formation energy is from the elements' crystals and molecules, whose runs had their own cutoff and k-meshes, with no correction. The electrons' responses are plain r²SCAN's. The spectrum is of independent electrons on a finer mesh, with the empty bands raised by HSE06's shift. Tauc's line is fitted where α is 30,000 to 200,000 per cm, and no gap is given where it ends well below the cells' lowest transitions. The index is at 633 nm, from ε∞ in a finite field, with that spectrum's dispersion.", "check_against_measurements": {"summary": "Against measurements on dense films and bulk glasses of oxides and oxynitrides, this method's mean error, and its root-mean-square error in a change, were: density 1% low and 5% (45 cases); Young's modulus 18% low and 21% (29 cases); index 1% high and 3% (34 cases); dielectric constant κ 3% low and 37% (76 cases); Tauc gap 13% low and 23% (31 cases, and 1 with no value). Over amorphous materials of all sorts, they were 1% high and 2% for 50 bond lengths, and 1% high and 13% for 53 coordination numbers. No formation energy or thermal conductivity was compared.", "properties": {"density": {"bar": "met", "least_change_taken_as_resolved": "12%"}, "Young's modulus": {"bar": "missed, with an error in a change of 21% (23% among films), against a bar of 11% and 64% for predicting no change", "least_change_taken_as_resolved": "26%"}, "refractive index": {"bar": "missed, with an error in a change of 4.1% among films, against a bar of 3.5% and 19% for predicting no change", "least_change_taken_as_resolved": "7%"}, "dielectric constant κ": {"bar": "missed, with an error in a change of 37% (45% among films), against a bar of 15% and 90% for predicting no change", "least_change_taken_as_resolved": "57%"}, "Tauc gap": {"bar": "missed, with an error in a change of 23%, against a bar of 9% and 39% for predicting no change", "least_change_taken_as_resolved": "26%"}, "mean bond length": {"bar": "missed, with an error in a change of 2.7% among films, against a bar of 2% and 22% for predicting no change", "least_change_taken_as_resolved": "4%"}, "mean coordination number": {"bar": "missed, with an error in a change of 13% (15% among films), against a bar of 10% and 69% for predicting no change", "least_change_taken_as_resolved": "17%"}}}, "atoms_in_the_cell": {"Na": 12, "O": 62, "Si": 28}, "density_g_per_cm3": 2.268, "youngs_modulus_gpa": 51.386, "mean_coordination": 4.325, "mean_bond_length_angstrom": 1.898, "formation_energy_ev_per_atom": -2.839, "static_dielectric_constant": 4.806, "refractive_index": 1.468, "tauc_gap_ev": 6.032, "bulk_modulus_gpa": 31.572, "shear_modulus_gpa": 20.91, "electronic_dielectric_constant": 2.13, "hse06_gap_between_levels_at_gamma_ev": 5.452, "failures": [], "structure_from_the_learned_potential": {"cubic_cell_side_angstrom": 11.485, "positions_angstrom": {"Na": [[0.321, 7.046, 2.109], [9.746, 3.529, 8.229], [2.954, 1.485, 6.592], [3.48, 7.108, 7.937], [10.469, 11.403, 6.987], [11.27, 8.932, 4.302], [10.739, 4.639, 4.662], [2.973, 6.305, 4.543], [4.919, 1.699, 0.804], [5.957, 6.55, 6.165], [4.886, 4.059, 7.72], [2.285, 0.133, 1.069]], "O": [[1.798, 7.964, 3.513], [6.578, 3.112, 5.605], [2.792, 9.3, 1.407], [1.783, 1.48, 4.312], [7.215, 5.579, 10.373], [3.756, 0.144, 8.517], [5.728, 3.913, 3.22], [6.705, 10.549, 10.265], [3.269, 1.315, 10.915], [5.407, 6.083, 8.448], [2.529, 9.329, 7.947], [7.55, 8.59, 3.149], [0.813, 4.834, 7.341], [0.661, 3.469, 1.077], [4.122, 10.553, 6.213], [0.449, 6.457, 11.292], [2.456, 5.32, 0.898], [2.727, 7.545, 10.852], [9.297, 10.353, 9.963], [0.401, 1.061, 2.1], [7.917, 6.437, 7.892], [0.586, 3.214, 9.392], [10.252, 6.546, 6.58], [9.209, 3.72, 6.129], [8.811, 10.257, 4.83], [6.858, 8.022, 9.705], [8.213, 9.658, 0.823], [10.839, 0.331, 4.402], [0.077, 9.426, 8.988], [2.799, 3.415, 2.707], [8.502, 1.369, 5.073], [4.808, 9.007, 11.13], [9.557, 5.453, 11.419], [4.246, 7.917, 5.813], [5.051, 9.364, 8.484], [9.321, 8.668, 7.917], [10.665, 5.837, 9.032], [10.353, 1.43, 8.555], [4.647, 4.918, 5.487], [6.226, 9.596, 5.127], [7.124, 2.161, 1.841], [4.155, 2.417, 4.742], [1.005, 7.392, 7.669], [8.139, 7.864, 5.67], [8.26, 0.664, 0.069], [7.444, 4.642, 1.326], [1.353, 0.652, 9.082], [8.302, 3.644, 3.684], [11.361, 1.375, 11.094], [10.024, 8.271, 2.334], [0.866, 5.144, 3.139], [9.912, 7.882, 10.41], [8.815, 0.292, 2.654], [9.733, 2.405, 1.397], [3.928, 9.621, 3.75], [7.865, 7.156, 1.026], [2.885, 3.283, 7.928], [2.183, 5.299, 9.614], [1.416, 10.514, 3.286], [0.346, 9.706, 6.352], [3.716, 0.949, 2.501], [2.594, 10.278, 10.527]], "Si": [[4.6, 9.324, 5.195], [3.87, 10.21, 7.763], [5.83, 9.241, 9.902], [10.521, 6.396, 10.548], [9.213, 0.223, 4.209], [8.542, 8.411, 1.839], [7.156, 3.647, 2.536], [3.204, 9.023, 11.356], [8.498, 1.367, 1.485], [2.512, 9.275, 3.043], [7.991, 5.746, 0.304], [0.954, 9.062, 7.634], [2.769, 0.322, 9.832], [8.129, 10.625, 11.045], [8.175, 2.989, 5.219], [0.109, 1.63, 9.485], [5.237, 3.652, 4.781], [11.292, 2.128, 1.018], [1.709, 4.061, 8.578], [0.756, 0.467, 3.568], [6.762, 6.509, 9.104], [3.168, 2.021, 3.483], [7.665, 9.091, 4.661], [11.452, 6.168, 7.637], [2.02, 6.088, 11.028], [10.032, 9.086, 9.333], [8.899, 7.384, 7.024], [1.666, 4.36, 2.03]]}}, "structure_relaxed_by_dft": {"cubic_cell_side_angstrom": 11.457, "positions_angstrom": {"Na": [[0.32, 7.026, 2.102], [9.725, 3.544, 8.221], [2.962, 1.47, 6.57], [3.455, 7.09, 7.911], [10.415, 11.366, 6.966], [11.231, 8.918, 4.289], [10.705, 4.661, 4.652], [2.951, 6.294, 4.553], [4.912, 1.653, 0.827], [5.925, 6.566, 6.162], [4.883, 4.051, 7.704], [2.247, 0.12, 1.065]], "O": [[1.776, 7.939, 3.516], [6.561, 3.114, 5.603], [2.783, 9.26, 1.4], [1.785, 1.469, 4.329], [7.195, 5.553, 10.34], [3.763, 0.158, 8.505], [5.705, 3.92, 3.223], [6.683, 10.54, 10.23], [3.244, 1.332, 10.904], [5.384, 6.084, 8.421], [2.526, 9.321, 7.934], [7.53, 8.573, 3.131], [0.834, 4.811, 7.311], [0.666, 3.475, 1.054], [4.106, 10.55, 6.191], [0.457, 6.43, 11.263], [2.472, 5.31, 0.899], [2.728, 7.525, 10.802], [9.276, 10.335, 9.925], [0.394, 1.088, 2.114], [7.907, 6.4, 7.868], [0.58, 3.202, 9.369], [10.238, 6.517, 6.54], [9.193, 3.737, 6.127], [8.778, 10.232, 4.83], [6.866, 8.004, 9.672], [8.191, 9.637, 0.807], [10.812, 0.321, 4.408], [0.086, 9.392, 8.971], [2.795, 3.388, 2.696], [8.483, 1.378, 5.072], [4.808, 8.976, 11.098], [9.539, 5.413, 11.383], [4.2, 7.91, 5.815], [5.049, 9.341, 8.452], [9.305, 8.633, 7.891], [10.65, 5.823, 8.996], [10.304, 1.423, 8.534], [4.621, 4.92, 5.493], [6.199, 9.557, 5.116], [7.092, 2.145, 1.859], [4.153, 2.407, 4.738], [1.013, 7.375, 7.632], [8.115, 7.829, 5.646], [8.235, 0.674, 0.069], [7.415, 4.618, 1.317], [1.346, 0.647, 9.048], [8.285, 3.642, 3.68], [11.337, 1.362, 11.071], [10.012, 8.275, 2.331], [0.868, 5.128, 3.137], [9.883, 7.854, 10.391], [8.803, 0.291, 2.65], [9.7, 2.422, 1.387], [3.915, 9.598, 3.729], [7.866, 7.13, 1.021], [2.893, 3.238, 7.921], [2.187, 5.277, 9.583], [1.405, 10.49, 3.259], [0.349, 9.696, 6.327], [3.697, 0.912, 2.509], [2.594, 10.262, 10.504]], "Si": [[4.573, 9.31, 5.182], [3.868, 10.196, 7.743], [5.83, 9.217, 9.869], [10.498, 6.368, 10.518], [9.186, 0.225, 4.21], [8.526, 8.398, 1.826], [7.13, 3.64, 2.539], [3.203, 8.999, 11.32], [8.474, 1.369, 1.487], [2.495, 9.246, 3.031], [7.974, 5.718, 0.299], [0.957, 9.045, 7.61], [2.762, 0.337, 9.806], [8.108, 10.61, 11.006], [8.159, 2.998, 5.221], [0.097, 1.619, 9.458], [5.219, 3.655, 4.783], [11.261, 2.137, 1.013], [1.715, 4.034, 8.554], [0.752, 0.469, 3.571], [6.75, 6.487, 9.075], [3.164, 2.002, 3.485], [7.64, 9.062, 4.646], [11.44, 6.145, 7.6], [2.028, 6.068, 10.995], [10.007, 9.057, 9.31], [8.884, 7.349, 6.994], [1.672, 4.348, 2.023]]}}, "run_times": ["melt and quench on the learned potential PET-MAD-S 1.6 (with VASP's single points, to correct its pressure), 6 runs (102 atoms): 3,585 to 5,004 s each on 4 vCPUs (AMD EPYC, Intel Xeon).", "r²SCAN+rVV10 relaxation in VASP, 6 runs (102 atoms): 638 to 1,547 s each on 16 vCPUs (AMD EPYC, Intel Xeon).", "r²SCAN response to a field in VASP, 4 runs (102 atoms): 1,734 to 2,441 s each on 16 vCPUs (AMD EPYC).", "r²SCAN response to a field in VASP (again, by damped steps, as the Born charges had missed their sum rule), 2 runs (102 atoms): 2,360 to 3,085 s each on 16 vCPUs (AMD EPYC).", "r²SCAN+rVV10 force constants in VASP, 4 runs (102 atoms): 870 to 1,623 s each on 16 vCPUs (AMD EPYC, Intel Xeon).", "r²SCAN+rVV10 elastic constants in VASP, 6 runs (102 atoms): 1,484 to 4,879 s each on 16 vCPUs (AMD EPYC, Intel Xeon).", "HSE06 levels in VASP, 4 runs (102 atoms): 142 to 155 s each on 16 vCPUs (AMD EPYC, Intel Xeon).", "r²SCAN optical spectrum in VASP, 4 runs (102 atoms): 562 to 1,079 s each on 16 vCPUs (AMD EPYC)."]}